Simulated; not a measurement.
{"formula": "Mg2Rh", "space_group": "P-62m", "property": "Bader charges", "method": {"name": "r²SCAN, with Bader's analysis of the density", "program": "our DFT code", "known_error": "In our tests on over 100 crystals, our DFT code's and VASP's mean charges of an element differed by 0.01 e in the median, and by about 0.3 e at most, in perchlorates, where our DFT code's match a calculation with all the electrons."}, "notes": ["Sites are numbered by element in the order of the structure's list, and are given only where an element's atoms differ by 0.05 e or more.", "A Bader charge is not an oxidation state: in a salt it's usually smaller, and in an alloy it also counts how the atoms share the space.", "Our own script averages the atoms' charges, and gives any maximum of the density on a bond between two like atoms of a non-metal or metalloid to those atoms.", "Electrons between the atoms, as in an electride, count as an atom's unless the density has a maximum there."], "caution": "The crystal's structure or ground state is in some doubt; see the notes after the results.", "values": {"mean_charges_e": {"Mg": 1.5, "Rh": -3.0}, "charges_of_unlike_sites_e": {"Rh1": -3.08, "Rh2": -2.96}, "mean_basin_volumes_Å3": {"Mg": 6.4, "Rh": 37.6}}, "structure": {"cell": {"a": 7.451, "c": 3.141}, "sites": [["Mg", "3f", 0.3874, 0, 0], ["Mg", "3g", 0.7202, 0, 0.5], ["Rh", "1a", 0, 0, 0], ["Rh", "2d", "1/3", "2/3", 0.5]], "relaxed_in": "r²SCAN", "starting_structure": "a calculated one from the Alexandria database"}, "ground_state": {"method": "r²SCAN", "program": "our DFT code", "energy_above_hull_meV_per_atom": 54, "magnetic_order": "none"}, "notes_on_the_results": {"notes": ["The remaining notes are on the crystal's structure and ground state.", "The crystal lies 54 meV per atom above another structure of this formula, one from the Materials Project in space group I4/mmm."]}, "run_times": {"this_property": ["Our DFT code, r²SCAN single point with Bader charges (9 atoms, 784 k-points): 37 s on 4 vCPUs (Intel Xeon)."]}}